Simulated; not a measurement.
{"material": "amorphous SiO₂/largely crystalline HfO₂ with an oxide layer of 50% Ce and 50% Gd, at 10.9×10¹⁴ cations/cm²", "family": "thinner and thicker dipole layers between amorphous silica and largely crystalline hafnia", "design": {"dopant": "Ce", "codopant": "Gd", "share": 50, "cations": 12}, "added_cations_1e14_per_cm2": {"Ce": 5.44, "Gd": 5.44}, "method": "Learned potentials made this structure. NEP89 quenched the two films, and PET-MAD relaxed them, and then, with every mass set to 25 u, melted the middle of the stack at 5000 K, held it at 3200 K for 4.5 ps, cooled it to 1400 K in 9 ps and then to 100 K, and relaxed it. r²SCAN in VASP at 420 eV (PAW, Γ point, dipole correction) then relaxed it for up to 12 steps, towards 0.12 eV/Å. Atoms tagged 0 stayed where the potentials put them, and those tagged 2 moved as one body. A threshold shift is the vacuum step of a blank, which is the same stack with a layer of HfO₂, less this stack's. The learned potential is poor for open 4f shells, so it melted Y in place of Gd, and only the DFT relaxation tells the two apart. There Gd is trivalent, with its 4f electrons held in the core, so their levels are left out of the gap. Our DFT code has no PAW file of Eu, Gd or Yb with 4f in the core, so VASP calculated these cells. The undoped ones are our DFT code's. The blank's layer has as many cations as this one. What HSE06 adds to the blank is taken from a blank with eight. No cell was tested for whether bonds still join the silica to the hafnia.", "check_against_measurements": "At this dose the method failed its check. With La, Al and Y, mean shifts from the blank were 0.37 V off, where predicting no shift gives 0.29, though the three came out in the measured order. From the stack with no layer, which wasn't the check's zero, they were 0.20 V off. The measured values were interpolated or scaled from other doses, and the other elements and quantities are unchecked at this one. No measured shift was compared for Ce. Measured with Gd alone, in other stacks: about −0.35 V from a cap of unknown dose, though +0.11 V without the gate's silicon overlayer (Caraveo-Frescas et al., Applied Physics Letters, 2012).", "limits": "There is no silicon channel, gate metal or fixed charge, and the layer was put at the interface by hand. The potentials have no explicit long-range electrostatics. PET-MAD's energies favour large dipoles more than r²SCAN's do, so it probably exaggerates differences between layers. The slab's free faces can set its gap. The melt's height is fixed by an assumed volume for each oxide, which the added thickness mostly repeats.", "note": "This is one small glass. Its step scatters from glass to glass by 0.6 to 1.2 V, depending on the layer, so only the mean of many is a prediction. A state's shares are of its weight inside VASP's PAW spheres, and another division would give other shares.", "zero_of_the_shifts": "The blank only adds HfO₂ to HfO₂, which should shift nothing, yet its vacuum step lies 0.41 ± 0.05 V from that of the stack with no layer, for an unknown cause. So the zero of these shifts is unsure by about that much, and those from the blank were mostly more negative than the measured ones.", "threshold_shift_of_all_cells_V": {"mean": -0.702, "standard_error": 0.07, "cells": 125, "mean_from_the_stack_with_no_layer": -0.285}, "r2SCAN": {"vacuum_step_hafnia_less_silica_eV": -0.599, "slab_gap_eV": 0.958, "highest_filled_state_shares": {"O": 0.88, "Si": 0.0, "Hf": 0.02, "Ce": 0.08, "Gd": 0.02}, "lowest_empty_state_shares": {"O": 0.01, "Si": 0.0, "Hf": 0.0, "Ce": 0.99, "Gd": 0.0}, "threshold_shift_V": -1.383, "largest_force_left_eV_per_angstrom": 0.236, "dopants": {"Ce": {"effective_coordination_number": 4.97, "oxygen_bond_angstrom": 2.207, "share_of_its_oxygens_on_Si": 0.19, "share_of_its_oxygens_on_Hf": 0.74}, "Gd": {"effective_coordination_number": 5.61, "oxygen_bond_angstrom": 2.296, "share_of_its_oxygens_on_Si": 0.4, "share_of_its_oxygens_on_Hf": 0.52}}, "Si_O_Si_bridges": 41, "oxygens_on_one_Si": 14, "O_O_bonds": 0}, "structure_from_the_learned_potentials": {"cell_angstrom": [10.5, 10.5, 31.0], "elements": "O O O O Si O Si O O O O O Si O O Si Si Si O Si Si O O O Si O Si O O Si O O O Si O O O O O Si Si O O Si O O O O O Si Si O O O O O O Si Si O Si O O O Si Si O O Si O O Si O O Hf Hf O O O O O O O O O Hf Hf O Hf O Hf Hf Hf Hf O O Hf O Hf O O O O O O O O Hf Hf O Hf Hf Hf O O O Hf O O O O O O Hf O Hf O O O O O O Hf Hf O O O Hf O O O O Hf Hf O O Ce O O Gd O O O Gd O O O O O O O O O Ce Gd Ce O O Ce Ce O O Ce Gd O Gd Gd", "tags": "101100001101111010111001000011101101111100010001011101000000111001010010112112121122211212111222212212111212222211222221211211111212212111122212111111111111111111111111111111111", "positions_angstrom": [[2.869, 7.811, 10.53], [8.443, 6.073, 7.87], [6.807, 5.818, 12.29], [3.607, 9.116, 13.069], [9.724, 2.888, 8.351], [2.887, 0.908, 8.056], [4.263, 3.494, 7.023], [10.034, 6.24, 5.86], [0.631, 8.931, 10.295], [8.124, 9.576, 15.574], [4.219, 4.968, 6.357], [0.852, 6.337, 10.12], [3.862, 1.671, 9.203], [6.182, 10.053, 12.35], [3.562, 5.276, 10.582], [7.697, 0.242, 5.881], [0.82, 3.372, 12.478], [8.454, 5.959, 6.237], [6.598, 4.126, 9.529], [3.806, 4.214, 11.788], [5.89, 5.413, 13.621], [3.634, 6.554, 8.218], [2.22, 6.694, 6.054], [8.754, 0.134, 11.549], [1.938, 1.7, 6.969], [7.77, 4.581, 5.646], [6.352, 8.117, 6.14], [4.83, 7.526, 5.996], [8.832, 6.051, 10.847], [6.202, 2.839, 10.387], [10.292, 2.067, 12.217], [3.028, 2.708, 6.267], [8.898, 8.757, 8.974], [10.189, 5.271, 10.302], [8.655, 2.882, 7.164], [9.437, 1.897, 9.623], [7.884, 8.163, 11.694], [0.747, 3.749, 14.051], [0.018, 4.471, 11.645], [9.008, 1.69, 11.177], [7.491, 9.409, 8.524], [9.236, 10.458, 5.437], [0.541, 7.594, 7.955], [6.74, 10.409, 15.595], [6.641, 9.567, 5.408], [3.904, 3.24, 8.616], [10.012, 4.357, 8.986], [6.787, 9.751, 9.928], [6.643, 8.289, 7.723], [3.85, 6.682, 9.829], [8.183, 6.703, 12.3], [5.37, 9.521, 15.739], [7.672, 0.173, 7.515], [6.575, 4.153, 14.334], [0.144, 10.117, 7.722], [0.609, 8.67, 5.553], [5.844, 3.1, 6.852], [0.024, 8.908, 8.803], [0.727, 7.261, 6.354], [7.322, 1.73, 5.329], [1.305, 7.605, 11.044], [1.103, 7.322, 12.583], [5.284, 7.314, 10.127], [1.306, 0.767, 5.797], [0.179, 10.134, 6.092], [7.446, 9.688, 11.458], [0.671, 2.4, 7.77], [8.963, 6.758, 13.665], [3.73, 6.478, 6.621], [7.495, 7.1, 5.594], [5.526, 1.59, 9.5], [7.357, 3.101, 6.235], [0.805, 3.852, 19.933], [10.106, 2.28, 21.934], [7.334, 7.163, 25.243], [5.348, 3.58, 21.373], [8.345, 8.788, 18.141], [8.482, 1.914, 25.671], [10.276, 7.394, 19.704], [8.808, 3.665, 23.858], [7.276, 3.716, 20.78], [9.865, 8.692, 21.948], [3.232, 5.41, 25.669], [0.834, 3.661, 23.665], [0.795, 8.913, 25.624], [1.064, 7.439, 21.159], [1.555, 4.012, 21.752], [8.483, 8.912, 25.671], [9.251, 3.813, 20.647], [6.083, 3.666, 23.659], [5.889, 7.315, 21.498], [6.591, 2.806, 15.75], [1.134, 2.262, 18.644], [7.334, 3.664, 25.245], [3.238, 8.917, 25.668], [6.042, 8.915, 25.612], [4.674, 8.916, 24.138], [9.314, 5.359, 15.908], [9.926, 8.914, 24.149], [3.237, 1.914, 25.667], [5.78, 6.703, 14.549], [3.553, 3.664, 23.85], [9.452, 2.423, 18.962], [5.161, 4.275, 19.432], [4.618, 8.819, 22.037], [3.558, 7.164, 23.858], [4.339, 5.017, 13.112], [4.673, 1.916, 24.138], [7.337, 0.162, 25.244], [0.793, 1.915, 25.626], [9.925, 1.915, 24.15], [2.087, 3.662, 25.248], [8.614, 8.341, 20.124], [2.268, 5.842, 21.513], [8.806, 7.167, 23.853], [6.037, 5.414, 25.615], [2.087, 7.164, 25.249], [6.084, 7.162, 23.657], [0.836, 7.166, 23.664], [4.985, 5.476, 22.015], [3.557, 0.166, 23.851], [1.797, 1.175, 20.266], [2.664, 5.238, 17.938], [2.092, 0.163, 25.25], [6.66, 1.152, 14.595], [9.211, 4.004, 17.267], [4.69, 2.736, 16.094], [2.581, 9.14, 16.364], [4.758, 1.762, 21.963], [0.79, 5.418, 25.616], [8.754, 2.288, 16.163], [8.48, 5.416, 25.668], [4.671, 5.413, 24.14], [2.086, 7.28, 17.308], [6.041, 1.916, 25.612], [6.561, 8.889, 20.272], [10.182, 5.16, 21.928], [6.856, 5.288, 18.998], [2.336, 7.32, 19.398], [8.81, 0.164, 23.859], [0.836, 0.163, 23.669], [6.085, 0.163, 23.658], [3.44, 5.514, 19.724], [9.921, 5.417, 24.144], [5.088, 6.766, 19.702], [0.402, 0.757, 17.363], [3.511, 0.574, 16.625], [3.293, 3.679, 20.861], [8.917, 5.009, 19.017], [0.247, 1.843, 15.291], [7.138, 3.945, 17.431], [4.99, 3.18, 11.437], [3.296, 0.977, 10.543], [0.477, 6.155, 14.455], [1.92, 9.247, 21.338], [4.197, 10.131, 18.846], [4.214, 7.424, 17.175], [6.694, 0.672, 17.117], [2.487, 6.192, 15.454], [2.392, 3.411, 12.039], [6.927, 6.724, 17.628], [7.538, 2.397, 11.27], [0.284, 7.452, 16.382], [0.223, 0.221, 21.375], [8.56, 7.454, 16.237], [8.78, 0.459, 17.874], [0.688, 3.407, 16.868], [9.114, 10.366, 20.014], [5.634, 8.489, 18.187], [3.799, 10.474, 20.893], [7.598, 6.58, 20.711], [2.355, 1.664, 15.257], [4.301, 9.699, 11.368], [2.872, 3.91, 16.2], [2.924, 2.255, 17.894], [7.056, 6.165, 9.442], [4.034, 7.892, 14.901]]}, "structure_after_r2SCAN": {"cell_angstrom": [10.5, 10.5, 31.0], "elements": "O O O O Si O Si O O O O O Si O O Si Si Si O Si Si O O O Si O Si O O Si O O O Si O O O O O Si Si O O Si O O O O O Si Si O O O O O O Si Si O Si O O O Si Si O O Si O O Si O O Hf Hf O O O O O O O O O Hf Hf O Hf O Hf Hf Hf Hf O O Hf O Hf O O O O O O O O Hf Hf O Hf Hf Hf O O O Hf O O O O O O Hf O Hf O O O O O O Hf Hf O O O Hf O O O O Hf Hf O O Ce O O Gd O O O Gd O O O O O O O O O Ce Gd Ce O O Ce Ce O O Ce Gd O Gd Gd", "tags": "101100001101111010111001000011101101111100010001011101000000111001010010112112121122211212111222212212111212222211222221211211111212212111122212111111111111111111111111111111111", "positions_angstrom": [[2.825, 7.816, 10.527], [8.443, 6.073, 7.87], [6.698, 5.789, 12.177], [3.396, 9.124, 13.02], [9.724, 2.888, 8.351], [2.887, 0.908, 8.056], [4.263, 3.494, 7.023], [10.034, 6.24, 5.86], [0.615, 8.954, 10.299], [7.713, 9.569, 15.25], [4.219, 4.968, 6.357], [0.79, 6.358, 10.124], [3.816, 1.69, 9.218], [6.134, 9.719, 12.345], [3.455, 5.266, 10.532], [7.697, 0.242, 5.881], [0.799, 3.261, 12.468], [8.454, 5.959, 6.237], [6.588, 4.08, 9.512], [3.733, 4.259, 11.772], [5.818, 5.379, 13.529], [3.634, 6.554, 8.218], [2.22, 6.694, 6.054], [8.664, 0.067, 11.542], [1.938, 1.7, 6.969], [7.77, 4.581, 5.646], [6.352, 8.117, 6.14], [4.83, 7.526, 5.996], [8.798, 5.895, 10.864], [6.158, 2.841, 10.416], [10.23, 1.989, 12.165], [3.028, 2.708, 6.267], [8.897, 8.767, 8.963], [10.192, 5.232, 10.314], [8.655, 2.882, 7.164], [9.391, 1.878, 9.602], [7.842, 8.041, 11.333], [0.61, 3.584, 14.03], [0.076, 4.427, 11.647], [8.939, 1.621, 11.137], [7.491, 9.409, 8.524], [9.236, 10.458, 5.437], [0.541, 7.594, 7.955], [6.228, 10.217, 15.248], [6.641, 9.567, 5.408], [3.904, 3.24, 8.616], [10.012, 4.357, 8.986], [6.736, 9.817, 9.874], [6.643, 8.289, 7.723], [3.809, 6.69, 9.83], [8.058, 6.681, 12.16], [5.016, 9.152, 15.513], [7.672, 0.173, 7.515], [6.32, 3.983, 14.096], [0.144, 10.117, 7.722], [0.609, 8.67, 5.553], [5.844, 3.1, 6.852], [0.024, 8.908, 8.803], [0.727, 7.261, 6.354], [7.322, 1.73, 5.329], [1.264, 7.617, 11.048], [1.045, 7.321, 12.578], [5.236, 7.314, 10.143], [1.306, 0.767, 5.797], [0.179, 10.134, 6.092], [7.379, 9.584, 11.372], [0.671, 2.4, 7.77], [8.73, 6.92, 13.546], [3.73, 6.478, 6.621], [7.495, 7.1, 5.594], [5.455, 1.579, 9.573], [7.357, 3.101, 6.235], [0.174, 3.477, 19.587], [9.372, 1.927, 21.539], [6.612, 6.862, 24.788], [4.714, 3.289, 20.962], [7.679, 8.57, 17.743], [7.76, 1.612, 25.216], [9.747, 7.158, 19.268], [8.086, 3.364, 23.403], [6.639, 3.428, 20.362], [9.202, 8.376, 21.511], [2.51, 5.109, 25.214], [0.112, 3.36, 23.211], [0.073, 8.612, 25.169], [0.465, 7.178, 20.782], [0.944, 3.745, 21.36], [7.761, 8.61, 25.217], [8.624, 3.493, 20.269], [5.361, 3.364, 23.204], [5.319, 7.027, 21.105], [6.054, 2.572, 15.446], [0.561, 1.942, 18.277], [6.612, 3.362, 24.79], [2.516, 8.616, 25.213], [5.32, 8.614, 25.158], [3.952, 8.614, 23.683], [8.824, 5.131, 15.572], [9.204, 8.613, 23.694], [2.515, 1.613, 25.212], [5.838, 6.643, 14.513], [2.832, 3.362, 23.396], [8.856, 2.114, 18.593], [4.545, 4.0, 19.032], [3.958, 8.484, 21.584], [2.836, 6.863, 23.403], [4.215, 5.216, 13.03], [3.951, 1.614, 23.683], [6.615, -0.139, 24.79], [0.071, 1.614, 25.171], [9.203, 1.614, 23.695], [1.365, 3.361, 24.793], [8.044, 8.018, 19.71], [1.616, 5.564, 21.104], [8.084, 6.866, 23.398], [5.315, 5.113, 25.16], [1.365, 6.862, 24.794], [5.362, 6.861, 23.202], [0.114, 6.865, 23.21], [4.321, 5.192, 21.562], [2.835, -0.135, 23.396], [1.228, 0.863, 19.9], [2.024, 5.01, 17.673], [1.37, -0.138, 24.795], [5.912, 0.928, 14.25], [8.665, 3.761, 16.906], [4.141, 2.591, 15.693], [2.232, 8.85, 16.045], [4.069, 1.477, 21.531], [0.068, 5.117, 25.162], [8.196, 2.083, 15.757], [7.758, 5.115, 25.213], [3.949, 5.112, 23.685], [1.628, 7.065, 17.034], [5.319, 1.615, 25.157], [6.022, 8.602, 19.945], [9.537, 4.844, 21.514], [6.28, 4.983, 18.66], [1.873, 7.148, 19.105], [8.088, -0.138, 23.404], [0.114, -0.138, 23.214], [5.363, -0.138, 23.204], [2.889, 5.274, 19.409], [9.199, 5.116, 23.689], [4.574, 6.473, 19.32], [-0.199, 0.449, 17.021], [3.131, 0.336, 16.233], [2.673, 3.414, 20.457], [8.352, 4.7, 18.667], [-0.285, 1.466, 14.966], [6.592, 3.671, 17.094], [4.967, 3.268, 11.465], [3.194, 1.052, 10.56], [0.116, 5.963, 14.276], [1.286, 8.984, 21.026], [3.704, 9.883, 18.458], [3.757, 7.04, 16.849], [6.09, 0.578, 16.721], [2.094, 5.957, 15.207], [2.387, 3.375, 12.097], [6.468, 6.442, 17.352], [7.482, 2.342, 11.283], [-0.156, 7.204, 16.134], [-0.42, -0.072, 20.961], [7.983, 7.234, 15.828], [8.162, 0.244, 17.533], [0.105, 3.079, 16.58], [8.49, 10.053, 19.616], [5.146, 8.201, 17.854], [3.167, 10.174, 20.482], [7.034, 6.286, 20.342], [1.842, 1.279, 14.905], [4.193, 9.756, 11.406], [2.279, 3.666, 15.896], [2.352, 1.927, 17.527], [7.017, 6.155, 9.43], [3.684, 7.489, 14.615]]}, "run_times": ["melt and quench of 2 cells with the learned potential PET-MAD, 64 runs (177 atoms): 2,506 to 5,642 s each on 4 vCPUs (AMD EPYC, Intel Xeon).", "r²SCAN relaxation in VASP, 128 runs (177 atoms): 2,319 to 20,330 s each on 16 vCPUs (AMD EPYC, Intel Xeon).", "HSE06 single point in VASP, 4 runs (177 atoms): 1,984 to 5,320 s each on 16 vCPUs (AMD EPYC)."]}